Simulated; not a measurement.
{"formula": "Y6SeO12", "space_group": "R-3", "property": "point defect", "of": {"defect": "Ca on Y's site"}, "method": {"name": "HSE06 supercell at one k-point, with the atoms held where r²SCAN left them after a search in PBEsol, and corrected for its size", "program": "VASP 6.6.1, with our DFT code for the band gap and the permittivities, and pydefect 0.10.1 for the correction", "known_error": "Only two deep acceptors' levels were checked, which were 0.06 and 0.13 eV deeper than measured; it binds localised holes less deeply than our study in r²SCAN, by up to 2 eV in the widest gaps."}, "notes": ["Charges from +1 to −1 were calculated, in a supercell of 76 atoms whose images lie 9.7 Å apart. There, at one mean-value k-point, away from Γ, VASP relaxed nine defect structures with PBEsol, and then, with r²SCAN, the best at each charge that the defect held. A relaxation stops, often at its first step in the second functional, once it is predicted to gain under 4 meV more in the first or 8 meV in the second, and that gain is counted. One that runs out of steps may have up to 50 meV left. The size correction (after Kumagai and Oba) uses a static permittivity of 14.3 to 15.6 by axis.", "This Ca has no valence electron left to give once the defect's charge is −1, so at +1 the further holes are on the host's atoms. Only the nearest neighbours are listed, so longer bonds may be left out.", "The remaining notes are on the crystal's structure and ground state.", "The gap in r²SCAN is typically 20 to 30% too narrow, by our tests."], "caution": "Some of these results are doubtful; see the notes after them.", "structure": {"cell": {"a": 9.664, "c": 9.29}, "sites": [["Y", "18f", 0.045, 0.2554, 0.6456], ["Se", "3a", 0, 0, 0], ["O", "18f", 0.0337, 0.2266, 0.4033], ["O", "18f", 0.0436, 0.1772, 0.8925]], "relaxed_in": "r²SCAN", "starting_structure": "a guess, made by putting other elements into another crystal's structure, and relaxing or resizing it with learned potentials"}, "values": {"host_band_gap_eV": 3.92, "stable_charges": [1, -1], "transition_levels": [{"charges": "+1/-1", "above_valence_band_eV": 0.97, "below_conduction_band_eV": 2.94}]}, "ground_state": {"method": "r²SCAN", "program": "our DFT code", "energy_above_hull_meV_per_atom": 8, "magnetic_order": "none"}, "notes_on_the_results": {"notes": ["VASP then ran HSE06 on four of the defect's structures and on the perfect cell, with the atoms held. Those are the states that were stable in r²SCAN or might become so, and the hybrid hasn't tested any other charge. The valence-band top is the perfect cell's highest level, moved by r²SCAN's step from its k-point to the true top, and the gap of 3.9 eV is HSE06's by our DFT code.", "As the Fermi level rises through the gap, the defect's charge goes from +1 to −1. (+1/−1) lies 0.97 eV above the valence-band top and 2.94 eV below the conduction-band bottom. It takes more than one electron at once (negative U), and there the charge 0 lies 0.11 eV higher.", "Counting from the valence-band top, the study from r²SCAN's energies, in the same gap, has (+1/0) unsettled at 0.61 eV; (0/−1) at 1.24 eV. That study's energy at a charge of 0 isn't plain r²SCAN's, whose self-interaction tends to spread a carrier. The trapped hole's energy is taken from its orbital, as calculated in the same structure without that carrier.", "At a charge of −1, it has 7 O at 2.21 to 2.70 Å, where Y had 7 O at 2.17 to 2.61 Å. At a charge of +1, it has 7 O at 2.17 to 2.57 Å, where Y had 7 O at 2.17 to 2.61 Å, and lies 0.3 Å off the site, and two O have formed a bond of 1.53 Å.", "At a charge of +1, HSE06 leaves a force of 0.8 eV/Å, net of any in the perfect cell, on an atom, so that state might gain up to some tenths of an eV by relaxing. With self-interaction taken out, the study in r²SCAN traps a hole 1.24 eV from the valence-band top, at a charge of 0. Methods can differ by half an eV or more on such a carrier, even on one structure.", "HSE06 often makes so wide a gap too narrow, by a few tenths of an eV or, in the widest, by over 2 eV, so levels may lie further from one edge or both than is given, and one just inside the true gap may be missed."]}, "run_times": {"this_property": ["Our DFT code, r²SCAN single point (19 atoms, 54 k-points): 7 s on 4 vCPUs (Intel Xeon).", "Our DFT code, HSE06 single point with band energies (19 atoms, 54 k-points, bands at 1 k-point): 68 s on 16 vCPUs (Intel Xeon).", "Our DFT code, r²SCAN single point with band energies (19 atoms, 100 k-points, bands at 4 k-points): 12 s on 4 vCPUs (Intel Xeon).", "Our DFT code, r²SCAN DFPT Γ-point phonons, permittivity and Born charges with their ground state (19 atoms, 81 k-points, further k-points of its own for the field's response): 54 s on 16 vCPUs (AMD EPYC).", "pydefect, finite-size charge corrections, 19 runs: 2 to 8 s each on 4 vCPUs, summing to 72 s.", "Its runs, timed or not, include those on the perfect crystal, and the semilocal search for the defect's structures."]}}